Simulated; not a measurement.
{"formula": "(NH4)2CrF6", "space_group": "P-3m1", "property": "orbital make-up of the electronic states", "method": {"name": "r²SCAN+U+rVV10 (U = 1 eV on Cr), with Löwdin's projections of the states", "program": "our DFT code", "known_error": "In our tests on eleven compounds of Cr to Ni, VASP's U, which acts on other orbitals than our DFT code's, gave the d states 1 to 9 points more of the valence edge, in one made the lowest empty state another band's, and moved the d states' centre up by up to 0.4 eV and the anion's p down by up to 0.6 in the five where those were compared, while another choice of orbitals often changes a share by 10 to 60% of itself."}, "notes": ["Our DFT code projects the states on free atoms' orbitals, made orthogonal by Löwdin's method, and our own script averages over energy, so counts and shares are approximate.", "A shell's centre is the mean energy of the middle 80% of its filled states, over all its element's atoms, and its marks are the means around their 10% and 90% points. Its count includes its share of the bonds, so a formally empty shell has one too.", "What a shell has below the lowest energy that is counted, as in the 2s bands of N, O and F, is left out, so its count can be short.", "Energies are from the valence-band top, and states are counted down to −12 eV. A shell may have gaps between its marks, so its centre is a mean and needn't be a level. Weight in a distant band can pull a mark far out, and the centre too.", "The U lowers the filled states of the shell that it acts on and raises the empty ones, so these figures depend on its size.", "The shares of the highest filled and the lowest empty state are means over any states that are degenerate with them. Those within 0.3 eV can differ, since a flatter band nearby can outweigh that state.", "The rest of the states lies in shells that aren't named, such as most elements' outer s, or in no orbital, as between the atoms. Most metals' empty p shells aren't projected on, so their neighbours' counts and shares take in part of that weight.", "The remaining notes are on the crystal's structure and ground state.", "In our tests on five chlorides and bromides, the gap in r²SCAN with a U was up to 1.5 eV too narrow. We have tested no fluoride, whose gap may be several eV too narrow.", "r²SCAN+U+rVV10 can choose the wrong magnetic order, or give one to a crystal that really has none."], "caution": "The crystal's structure or ground state is in some doubt; see the notes after the results.", "values": {"filled_shells": {"N 2p": {"electrons_per_atom": 4.2, "centre_eV": -6.82, "lower_mark_eV": -7.1, "upper_mark_eV": -5.1}, "H 1s": {"electrons_per_atom": 0.4, "centre_eV": -6.87, "lower_mark_eV": -7.1, "upper_mark_eV": -6.2}, "Cr 3d": {"electrons_per_atom": 3.7, "centre_eV": -3.27, "lower_mark_eV": -4.9, "upper_mark_eV": -0.1}, "F 2p": {"electrons_per_atom": 5.6, "centre_eV": -2.92, "lower_mark_eV": -4.6, "upper_mark_eV": -1.8}}, "shares_within_0.3_eV_of_the_valence_band_top_percent": {"Cr 3d": 54, "F 2p": 41, "H 1s": 1, "the rest": 3}, "shares_within_0.3_eV_of_the_conduction_band_bottom_percent": {"Cr 3d": 70, "F 2p": 25, "H 1s": 1, "the rest": 4}, "shares_of_the_highest_filled_state_percent": {"Cr 3d": 53, "F 2p": 44, "the rest": 3}, "shares_of_the_lowest_empty_state_percent": {"Cr 3d": 70, "F 2p": 23, "H 1s": 1, "N 2p": 1, "the rest": 5}, "other_spins_edge_below_the_valence_band_top_eV": 1.59, "other_spins_edge_above_the_conduction_band_bottom_eV": 1.5, "top_and_bottom_have_opposite_spins": false}, "structure": {"cell": {"a": 5.787, "c": 4.605}, "sites": [["N", "2d", "1/3", "2/3", 0.2956], ["H", "2d", "1/3", "2/3", 0.0736], ["H", "6i", 0.2373, 0.7627, 0.3702], ["Cr", "1a", 0, 0, 0], ["F", "6i", 0.15, 0.85, 0.7737]], "relaxed_in": "r²SCAN+U+rVV10 (U = 1 eV on Cr)", "starting_structure": "a calculated one from the Open Quantum Materials Database"}, "ground_state": {"method": "r²SCAN+U+rVV10", "program": "our DFT code", "energy_above_hull_meV_per_atom": 60, "magnetic_order": "ferromagnetic", "kind_of_order_is_decided_in_this_method": false}, "notes_on_the_results": {"notes": ["The remaining notes are on the crystal's structure and ground state.", "The magnetic order is undecided, since the lowest states are too close to rank with confidence.", "The gap depends on the order: in r²SCAN+U+rVV10 and on the same k-points, another state, with opposed spins and no net moment, has a gap that is 0.12 eV wider.", "The electrons with a U may settle in several states, and this is the lowest that a search found in this cell."]}, "run_times": {"this_property": ["Our DFT code, r²SCAN+U+rVV10 single point with density of states (17 atoms, 150 k-points, 1,452-point k-mesh for the density of states, spin-polarised): 20 s on 16 vCPUs (Intel Xeon)."]}}